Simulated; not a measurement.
{"formula": "MgNi2O3", "space_group": "P-3m1", "property": "altermagnetism and spin splitting", "method": {"name": "r²SCAN+U (U = 2.4 eV on Ni)", "program": "dft", "known_error": "Its classing of a given order agreed with a second analysis for all 137 antiferromagnets in our tests, so it is as sure as the calculated order and structure."}, "notes": ["The remaining notes are on the crystal's structure and ground state.", "In our tests on oxides of divalent Mn or Ni, the gap in r²SCAN with a U was mostly too narrow, by up to 1.8 eV.", "r²SCAN+U can choose the wrong magnetic order, or give one to a crystal that really has none."], "caution": "The crystal's structure or ground state is in some doubt; see the notes after the results.", "structure": {"cell": {"a": 2.971, "c": 7.21}, "sites": [["Mg", "1a", 0, 0, 0], ["Ni", "2d", "1/3", "2/3", 0.3329], ["O", "1b", 0, 0, 0.5], ["O", "2d", "1/3", "2/3", 0.8353]], "relaxed_in": "r²SCAN+U (U = 2.4 eV on Ni)", "starting_structure": "a calculated one from the Open Quantum Materials Database"}, "values": {"is_altermagnet": false, "largest_spin_moment_within_a_sphere_μB": 1.68}, "ground_state": {"method": "r²SCAN+U", "program": "dft", "energy_above_hull_meV_per_atom": 11, "magnetic_order": "antiferromagnetic"}, "notes_on_the_results": {"notes": ["In the calculated order, spins are opposed in 1/3 of the Ni–Ni pairs at 2.97 Å and in all at 4.19 Å. The real crystal's pattern can be another.", "It isn't an altermagnet, since an inversion takes one spin's atoms to the other's, which makes the two spins' bands the same at every k-point. None of the orders that were searched is one.", "The remaining notes are on the crystal's structure and ground state.", "Another structure of this formula, one from OQMD in space group Immm, lies 8 meV per atom below the crystal."]}}